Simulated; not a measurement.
{"material": "amorphous As₁₆In₈Te₇₆", "nominal_atomic_percent": {"As": 16.0, "In": 8.0, "Te": 76.0}, "how_its_cells_were_made": "A learned potential (a NEP) cooled 6 melts of about 100 atoms (starting temperature 1200 K) at 0.7 K/ps, under 0.3 GPa, and another, PET-MAD, annealed them. VASP, in r²SCAN+rVV10 without spin, then relaxed each glass's atoms and volume at 0 K. The melts were cooled under a load, which was chosen to bring six trial glasses near their measured densities. So fast a quench leaves more disorder than a real glass has, and the composition may really crystallise or unmix.", "cell": "Number 5 of 6. One cell's values scatter about the glass's.", "atoms_in_the_cell": {"As": 16, "In": 8, "Te": 76}, "structure": {"method": "A learned potential's quench, last relaxed in r²SCAN+rVV10 by our DFT code.", "cubic_cell_side_angstrom": 15.197, "positions_angstrom": {"As": [[7.06, 10.43, 4.65], [12.87, 7.44, 15.07], [9.4, 6.85, 9.86], [12.23, 5.92, 11.84], [13.87, 5.6, 13.69], [6.17, 8.86, 6.35], [13.23, 3.69, 0.97], [6.01, 12.51, 13.48], [7.02, 7.67, 9.72], [7.48, 9.87, 8.21], [13.79, 0.12, 2.29], [11.76, 4.34, 8.06], [3.76, 2.84, 10.06], [5.82, 1.67, 0.89], [4.06, 10.21, 6.7], [11.05, 11.1, 5.89]], "In": [[9.38, 2.77, 10.63], [1.64, 0.21, 0.99], [0.41, 9.95, 5.89], [4.99, 12.89, 2.12], [0.06, 0.57, 10.14], [5.39, 12.13, 9.72], [14.89, 6.5, 3.26], [4.12, 0.19, 7.9]], "Te": [[14.29, 10.4, 8.33], [8.69, 0.33, 9.43], [0.31, 3.99, 8.08], [0.51, 4.23, 1.58], [2.33, 7.94, 6.56], [9.85, 0.05, 12.48], [10.93, 11.75, 9.71], [9.08, 4.62, 8.36], [12.5, 0.47, 9.35], [2.45, 7.39, 3.84], [1.83, 1.55, 3.45], [7.57, 11.85, 11.46], [7.62, 4.34, 4.32], [5.48, 13.05, 7.05], [8.58, 11.93, 6.32], [11.81, 9.36, 12.28], [11.77, 5.36, 5.52], [14.2, 10.79, 12.79], [0.51, 8.96, 11.4], [4.3, 14.8, 0.08], [15.1, 8.42, 0.89], [1.38, 0.89, 7.33], [11.67, 13.27, 7.35], [15.02, 6.36, 9.67], [11.82, 13.37, 11.72], [8.85, 6.66, 5.51], [1.21, 3.1, 10.93], [3.69, 14.36, 10.67], [6.28, 10.78, 0.26], [14.51, 4.51, 5.36], [8.38, 3.69, 1.75], [1.72, 12.84, 13.43], [12.22, 3.34, 11.07], [9.86, 8.65, 7.96], [1.26, 13.0, 9.93], [5.74, 2.44, 7.47], [3.75, 5.46, 10.1], [10.32, 5.04, 13.51], [7.57, 13.76, 2.88], [3.67, 3.22, 0.92], [0.35, 1.9, 14.33], [13.55, 14.02, 4.64], [6.04, 1.28, 3.54], [12.0, 1.95, 7.01], [3.71, 10.6, 3.12], [1.17, 13.25, 7.18], [5.96, 7.66, 12.05], [0.99, 6.73, 13.05], [5.57, 6.06, 8.19], [0.69, 12.74, 0.78], [12.37, 2.24, 3.05], [8.41, 8.97, 13.05], [5.25, 2.01, 12.14], [10.51, 10.84, 14.23], [8.47, 14.55, 14.76], [13.28, 10.21, 2.24], [5.91, 7.38, 2.07], [3.81, 14.92, 4.23], [12.03, 14.18, 0.76], [3.82, 9.84, 9.33], [13.33, 7.82, 7.99], [14.5, 15.0, 12.88], [9.08, 7.05, 14.96], [4.99, 5.67, 4.09], [8.79, 11.39, 1.7], [8.28, 1.44, 6.89], [12.12, 5.91, 2.0], [10.11, 1.08, 1.35], [8.9, 8.86, 3.6], [13.36, 8.71, 4.61], [11.4, 12.45, 3.59], [1.41, 11.85, 4.05], [3.79, 7.2, 0.32], [4.39, 4.9, 14.05], [7.49, 3.67, 12.48], [3.88, 10.88, 13.35]]}}, "density": {"method": "The volume that VASP's r²SCAN+rVV10 gave after the learned potential's quench.", "known_error": "It was about 4% under the measured density in 32 chalcogenide glasses and films.", "g_per_cm3": 5.59}, "thermal_conductivity": {"method": "Calculated by the harmonic theory of Allen and Feldman, in r²SCAN+rVV10 without spin, by our plane-wave PAW DFT code. That relaxed the cell's atoms again at its volume, to 0.003 eV/Å, and found its force constants by perturbation theory, at 300 eV and Γ. They were interpolated to 4×4×4 wavevectors. The long-ranged forces of the Born charges are left out in this cell, where the filled and empty levels at that k-point, which may be a defect's, lie within 0.5 eV, and the levels there are smeared by 0.05 eV. A mode's diffusivity sums its couplings to the others by the heat flux, and we gave that sum's delta function a Gaussian's standard deviation of 0.27 meV, which is four spacings of the lower half of the modes. The modes have Bose–Einstein statistics, and the structure is frozen at every temperature. Anharmonicity, the long free paths of sound waves, any electrons' heat and a film's interfaces are left out.", "known_error": "It usually reads low, and it failed its check on changes. For about 35 chalcogenide glasses and films at room temperature, it gave a median of about 0.75 of the measured value, and 0.6 to 1.15 for eight in ten. Most bulk selenides read about 0.7, as did Ge₂Sb₂Te₅, the best-measured film, while one laboratory's films and two Te-rich glasses mostly read high. It followed the changes among bulk Ge–Ga–Se glasses, but among like tellurides it did worse than assuming none. Other temperatures are unchecked, and many such glasses soften or crystallise below 600 K.", "at_300_k_w_per_m_k": 0.134, "along_x_y_and_z_at_300_k_w_per_m_k": [0.126, 0.144, 0.133], "by_temperature_w_per_m_k": {"100 K": 0.127, "150 K": 0.131, "200 K": 0.133, "250 K": 0.134, "300 K": 0.134, "400 K": 0.135, "500 K": 0.135, "600 K": 0.135}}, "run_times": ["r²SCAN+rVV10 relaxation, perturbation theory and Allen–Feldman sums in our DFT code (100 atoms): 3,093 s on 16 vCPUs (AMD EPYC)."]}